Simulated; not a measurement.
{"formula": "CoCl2", "space_group": "R-3m", "property": "lattice thermal conductivity", "of": {"temperature_K": 600}, "method": {"name": "the phonons' Boltzmann equation with three-phonon, four-phonon and isotope scattering but none by spins, and wave-like tunnelling between branches, on forces from r²SCAN+U+rVV10", "program": "The DFT code, phono3py 4.13 and FourPhonon 1.3, with our own scripts for the force constants", "known_error": "In our test of r²SCAN+rVV10 near 300 K on 14 crystals of layers or chains, and none of molecules, it was typically a factor of 1.4 from the measured value, and mostly too high. None of those was a metal or a magnet, or held hydrogen."}, "notes": ["The conductivity is a mean over directions, for the perfect lattice as it is at 0 K, whether or not that survives to this temperature.", "The force constants were fitted to the forces in 92 randomly displaced supercells, with Born charges found by perturbation theory with PBEsol+U, on the crystal as relaxed in that, with a U of 3.32 eV on Co.", "Across weak bonds the value is the least sure: in three layered crystals, other random supercells moved it by 11 to 24%, and the ratio of the best direction to the worst by up to 37%.", "The forces are those of the antiferromagnetic state that was calculated, at 0 K. Heat that the spins carry is left out, and so is their scattering of phonons. That scattering would lower the lattice's part, above all where the spins are disordered. In our test at 300 K, MnF₂, MnO and MnTe, and NiO and Fe₂O₃ with a U, came out at 0.7 to 1.4 times their measured conductivities, but Cr₂O₃ at 3.4 times.", "The strongest bonds set the cubic forces' share, which says little of a loosely held atom.", "The carriers' medians are weighted by the heat that each mode carries, and that of the free path needn't be the product of the other two. These medians follow whichever modes still carry the heat, so more scattering can raise them.", "The carriers' speed along a direction is only its part that way, and the figures that name no direction are of the mean.", "Branches are counted from the lowest at each wavevector.", "The phonons' mesh has 5,415 wavevectors, and a listed mode's share of the heat is that of all its equivalent wavevectors together. The modes nearest Γ also stand for the longer waves that the mesh misses, so their shares, and those of the lowest frequencies, depend on the mesh.", "Tunnelling between branches is in the conductivity, and is left out of the shares of the heat and of the medians.", "The heat capacity and the diffusivity too are the vibrations' alone.", "Wavevectors q are in the reciprocal axes of the conventional cell.", "The remaining notes are on the crystal's structure and ground state.", "In our tests on five chlorides and bromides, the gap in r²SCAN with a U was up to 1.5 eV too narrow.", "r²SCAN+U+rVV10 can choose the wrong magnetic order, or give one to a crystal that really has none."], "caution": "Some of these results are doubtful; see the notes after them.", "values": {"conductivity_W_per_m_K": 2.7, "conductivity_by_axis_W_per_m_K": {"a": 3.8, "b": 3.8, "c": 0.64}, "isotopically_pure_conductivity_W_per_m_K": 2.8, "conductivity_in_100_nm_grains_W_per_m_K": 2.4, "conductivity_by_axis_within_one_100_nm_grain_W_per_m_K": {"a": 3.3, "b": 3.3, "c": 0.49}, "frequency_below_which_heat_is_carried_in_100_nm_grains_cm-1": {"50%": 73, "90%": 143}, "percent_of_heat_by_the_lowest_three_branches_in_100_nm_grains": 91, "lattice_thermal_diffusivity_mm2_per_s": 1.4, "isochoric_heat_capacity_MJ_per_m3_K": 1.95, "heat_carriers": {"median_free_path_nm": 8.1, "median_speed_km_per_s": 2.7, "median_lifetime_ps": 2.6, "percent_of_heat_capacity_that_carries_half_the_heat": 3.4}, "heat_carriers_along_the_best_direction": {"median_speed_km_per_s": 2.4, "median_lifetime_ps": 2.3, "percent_of_heat_capacity_that_carries_half_the_heat": 2.3}, "heat_carriers_along_the_worst_direction": {"median_speed_km_per_s": 1.6, "median_lifetime_ps": 10, "percent_of_heat_capacity_that_carries_half_the_heat": 0.18}, "frequency_below_which_heat_is_carried_cm-1": {"50%": 63, "90%": 139}, "percent_of_heat_by_frequency_cm-1": {"0 to 20": 7, "20 to 40": 22, "40 to 60": 18, "60 to 80": 14, "80 to 100": 9, "100 to 120": 11, "120 to 140": 9, "140 to 160": 2, "160 to 180": 1, "180 to 200": 2, "over 200": 4}, "percent_of_heat_by_branch": {"1": 18, "2": 36, "3": 39, "4": 1, "5": 3, "6": 1, "7 to 9": 2}, "modes_that_carry_the_most_heat": [{"branch": 3, "at": "q = (1/19, 0, 0)", "equivalent_wavevectors": 6, "frequency_cm-1": 28, "speed_km_per_s": 4.9, "lifetime_ps": 18, "percent_of_heat": 2.7}, {"branch": 3, "at": "q = (0, 1/19, 1/5)", "equivalent_wavevectors": 6, "frequency_cm-1": 29, "speed_km_per_s": 4.8, "lifetime_ps": 18, "percent_of_heat": 2.0}, {"branch": 3, "at": "q = (1/19, 0, 1/5)", "equivalent_wavevectors": 6, "frequency_cm-1": 29, "speed_km_per_s": 4.8, "lifetime_ps": 15, "percent_of_heat": 1.7}, {"branch": 2, "at": "q = (1/19, 0, 0)", "equivalent_wavevectors": 6, "frequency_cm-1": 16, "speed_km_per_s": 2.9, "lifetime_ps": 33, "percent_of_heat": 1.7}, {"branch": 3, "at": "q = (0, 0, 1/5)", "equivalent_wavevectors": 2, "frequency_cm-1": 11, "speed_km_per_s": 2.8, "lifetime_ps": 100, "percent_of_heat": 1.1}, {"branch": 3, "at": "q = (1/19, 1/19, 1/5)", "equivalent_wavevectors": 12, "frequency_cm-1": 49, "speed_km_per_s": 4.7, "lifetime_ps": 6.4, "percent_of_heat": 1.1}, {"branch": 2, "at": "q = (1/19, 0, 1/5)", "equivalent_wavevectors": 6, "frequency_cm-1": 18, "speed_km_per_s": 2.8, "lifetime_ps": 26, "percent_of_heat": 1.0}, {"branch": 2, "at": "q = (0, 1/19, 1/5)", "equivalent_wavevectors": 6, "frequency_cm-1": 17, "speed_km_per_s": 2.8, "lifetime_ps": 27, "percent_of_heat": 1.0}], "heat_capacity_weighted_anharmonic_linewidth_percent_of_frequency": 7.0, "cubic_forces_at_classical_thermal_displacements_percent_of_harmonic": 28, "four_phonon_percent_of_heat_carrying_phonons_scattering": 14, "tunnelling_percent_of_conductivity": 7}, "structure": {"cell": {"a": 3.555, "c": 17.174}, "sites": [["Co", "3a", 0, 0, 0], ["Cl", "6c", 0, 0, 0.2559]], "relaxed_in": "r²SCAN+U+rVV10 (U = 2.3 eV on Co)", "starting_structure": "a measured one from the Crystallography Open Database"}, "ground_state": {"method": "r²SCAN+U+rVV10", "program": "dft", "energy_above_hull_meV_per_atom": 0, "magnetic_order": "antiferromagnetic"}, "notes_on_the_results": {"notes": ["The conductivity would be 18% higher without four-phonon scattering, and 6% lower in the relaxation-time approximation.", "Our own correction for the longest sound waves, which phono3py's mesh samples poorly, gives 5% of the conductivity.", "The grains' walls are taken to scatter every phonon. The conductivity in grains includes 0.18 W/(m K) of tunnelling, which was calculated again with the walls' scattering added to the modes' widths. The values by axis within one grain include tunnelling.", "Tunnelling isn't calculated again for the mean values without four-phonon scattering and with one isotope of each element, but is held at 0.18 W/(m K).", "By the fitted force constants, the lowest optical mode at Γ is 163 cm⁻¹, moving the atoms mostly perpendicular to c, with 100% of its kinetic energy on Cl; and the lowest mode of the waves that double the cell, at q = (0, 0, 3/2), is 26 cm⁻¹, moving the atoms mostly perpendicular to c, with 53% of its kinetic energy on Cl and 47% on Co. Under 40 cm⁻¹ the fit can be off by tens of cm⁻¹, and can hide a weak instability. A mode can be low because its atoms are heavy, so these shares needn't show which atom is held most loosely.", "At 600 K its phonons are strongly damped. Heat then also shifts their frequencies, which is left out, and can change the value by a third or more.", "A separate calculation of its harmonic spectrum, by frozen waves, found no imaginary mode at its own wavevectors."]}, "run_times": {"this_property": ["Drawing of randomly displaced supercells: 1 s on 4 vCPUs (AMD EPYC).", "r²SCAN+U+rVV10 single point, 68 runs (spin-polarised): from 10 s (24 atoms, 8 k-points) to 30 s (30 atoms, 2×2×2 k-mesh) on 16 vCPUs (AMD EPYC), summing to 19 min.", "r²SCAN+U+rVV10 single point, 28 runs (spin-polarised): from 15 s (18 atoms, 2×2×2 k-mesh) to 47 s (30 atoms, 4 k-points) on 4 vCPUs (AMD EPYC), summing to 15 min.", "PBEsol+U single point, 4 runs (6 atoms, spin-polarised): from 4 s to 6 s (both of those: 100 k-points) on 4 vCPUs (AMD EPYC), summing to 20 s.", "PBEsol+U search for the lowest filling of the orbitals, 2 runs (6 atoms, 16 k-points, spin-polarised, light settings): 2 to 7 s each on 4 vCPUs.", "PBEsol+U relaxation, 3 runs (6 atoms, spin-polarised): from 8 s (100 k-points, 2 steps) to 18 s (100 k-points, 9 steps) on 4 vCPUs (AMD EPYC), summing to 37 s.", "PBEsol+U single point with band energies, 2 runs (6 atoms, 289 k-points, spin-polarised): 11 s (bands at 21 k-points) and 12 s (bands at 60 k-points) on 4 vCPUs (AMD EPYC).", "PBEsol+U DFPT permittivity and Born charges with their ground state (6 atoms, 128 k-points, further k-points of its own for the field's response, spin-polarised): 44 s on 4 vCPUs (AMD EPYC).", "phono3py and FourPhonon, phonon Boltzmann transport with three-phonon scattering and randomly sampled four-phonon processes, after a fit of force constants to given forces (3 atoms, 5,415 three-phonon q-points): 3.1 min on 16 vCPUs (Intel Xeon).", "Together these used 7.0 vCPU-hours."]}}